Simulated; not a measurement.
{"material": "amorphous SiO₂/largely crystalline HfO₂ with an oxide layer of 50% Ba and 50% Tl, at 10.9×10¹⁴ cations/cm²", "family": "thinner and thicker dipole layers between amorphous silica and largely crystalline hafnia", "design": {"dopant": "Tl", "codopant": "Ba", "share": 50, "cations": 12}, "added_cations_1e14_per_cm2": {"Ba": 5.44, "Tl": 5.44}, "method": "Learned potentials made this structure. NEP89 quenched the two films, and PET-MAD relaxed them, and then, with every mass set to 25 u, melted the middle of the stack at 5000 K, held it at 3200 K for 4.5 ps, cooled it to 1400 K in 9 ps and then to 100 K, and relaxed it. r²SCAN at 500 eV (PAW, Γ point, dipole correction) then relaxed it for up to 12 steps, towards 0.12 eV/Å. Atoms tagged 0 stayed where the potentials put them, and those tagged 2 moved as one body. The undoped stacks' and crystalline oxides' values were calculated beforehand in the DFT code, with the same PAW files. A threshold shift is the vacuum step of a blank, which is the same stack with a layer of HfO₂, less this stack's. The blank's layer has as many cations as this one. What HSE06 adds to the blank is taken from a blank with eight. No cell was tested for whether bonds still join the silica to the hafnia.", "check_against_measurements": "At this dose the method failed its check. With La, Al and Y, mean shifts from the blank were 0.37 V off, where predicting no shift gives 0.29, though the three came out in the measured order. From the stack with no layer, which wasn't the check's zero, they were 0.20 V off. The measured values were interpolated or scaled from other doses, and the other elements and quantities are unchecked at this one. No measured shift was compared for Ba. No measured shift was compared for Tl.", "limits": "There is no silicon channel, gate metal or fixed charge, and the layer was put at the interface by hand. The potentials have no explicit long-range electrostatics. PET-MAD's energies favour large dipoles more than r²SCAN's do, so it probably exaggerates differences between layers. The slab's free faces can set its gap. The melt's height is fixed by an assumed volume for each oxide, which the added thickness mostly repeats.", "note": "This is one small glass. Its step scatters from glass to glass by 0.6 to 1.2 V, depending on the layer, so only the mean of many is a prediction. A state's shares are as the DFT code divides it among the atoms, and another division would give other shares.", "zero_of_the_shifts": "The blank only adds HfO₂ to HfO₂, which should shift nothing, yet its vacuum step lies 0.41 ± 0.05 V from that of the stack with no layer, for an unknown cause. So the zero of these shifts is unsure by about that much, and those from the blank were mostly more negative than the measured ones.", "threshold_shift_of_all_cells_V": {"mean": -1.543, "standard_error": 0.081, "cells": 124, "mean_from_the_stack_with_no_layer": -1.138}, "r2SCAN": {"vacuum_step_hafnia_less_silica_eV": 0.486, "slab_gap_eV": 2.886, "highest_filled_state_shares": {"Si": 0.0, "O": 0.7, "Hf": 0.04, "Ba": 0.01, "Tl": 0.25}, "lowest_empty_state_shares": {"Si": 0.02, "O": 0.3, "Hf": 0.02, "Ba": 0.1, "Tl": 0.56}, "threshold_shift_V": -2.338, "largest_force_left_eV_per_angstrom": 0.226, "dopants": {"Ba": {"effective_coordination_number": 4.81, "oxygen_bond_angstrom": 2.657, "share_of_its_oxygens_on_Si": 0.46, "share_of_its_oxygens_on_Hf": 0.54}, "Tl": {"effective_coordination_number": 3.71, "oxygen_bond_angstrom": 2.629, "share_of_its_oxygens_on_Si": 0.19, "share_of_its_oxygens_on_Hf": 0.81}}, "Si_O_Si_bridges": 44, "oxygens_on_one_Si": 8, "O_O_bonds": 0}, "structure_from_the_learned_potentials": {"cell_angstrom": [10.5, 10.5, 31.0], "elements": "Si O O O O O O Si O Si O O Si O Si Si O O O O O O O Si O Si Si Si O Si O O Si O Si O O O Si Si O O O O O O Si Si O O O O O O Si Si O O O O O Si Si O O O O Si O Si O Si Hf O O Hf O O Hf Hf Hf O O Hf O O Hf O O O O O O Hf Hf O O Hf O O O O O O O O Hf O O Hf O O Hf Hf O O Hf O O O O O O Hf O Hf O O O Hf O O O Hf Hf Hf Hf O O O O O Hf Hf O Ba O Ba Ba O O Tl Tl O O Tl Ba O Ba Tl Tl O Tl O Ba", "tags": "111010101010111010011001010101100011111010010110000111001101001101000001211112221112221121212212111211121112221221221211222121111212212121212222111111111111111111111", "positions_angstrom": [[8.683, 4.097, 11.616], [1.539, 8.466, 9.61], [3.486, 10.195, 13.992], [4.388, 4.452, 6.186], [2.455, 8.911, 11.933], [7.135, 4.186, 6.119], [8.979, 7.428, 14.138], [8.097, 5.47, 6.494], [8.556, 2.86, 12.672], [2.338, 1.19, 5.93], [6.141, 1.362, 9.909], [5.652, 2.505, 7.563], [5.155, 8.478, 9.496], [7.318, 6.518, 9.967], [8.057, 6.95, 12.958], [0.326, 8.301, 8.555], [6.438, 6.936, 13.183], [5.387, 7.601, 8.164], [7.51, 8.94, 7.097], [5.618, 1.248, 14.203], [1.495, 8.386, 14.272], [2.685, 3.723, 7.898], [7.8, 0.941, 7.688], [0.966, 3.199, 11.24], [9.202, 10.196, 5.542], [4.836, 0.29, 13.221], [0.176, 9.542, 5.873], [9.911, 2.321, 13.591], [9.549, 5.746, 5.793], [4.783, 1.957, 10.679], [8.386, 8.031, 11.732], [5.148, 8.707, 5.902], [6.307, 1.23, 8.335], [0.181, 9.492, 7.487], [2.926, 8.657, 10.425], [7.717, 3.994, 10.315], [9.378, 8.284, 9.39], [5.707, 9.442, 12.834], [7.363, 5.101, 9.2], [5.132, 10.328, 6.158], [5.204, 3.3, 11.408], [1.743, 5.409, 5.958], [5.978, 4.854, 8.4], [2.138, 4.07, 11.832], [0.517, 6.892, 7.765], [3.591, 2.009, 9.561], [2.835, 8.77, 13.562], [0.481, 6.482, 6.191], [0.49, 7.967, 5.405], [2.345, 2.781, 5.473], [3.814, 0.568, 5.613], [6.652, 8.93, 9.972], [3.97, 9.63, 9.633], [10.19, 4.233, 11.095], [2.765, 4.144, 6.328], [6.256, 7.944, 6.833], [8.381, 5.439, 12.472], [6.017, 8.567, 15.323], [8.501, 5.274, 8.07], [4.32, 0.888, 11.815], [6.557, 0.323, 5.495], [7.849, 10.387, 6.426], [5.607, 8.175, 13.865], [4.112, 7.46, 10.394], [1.267, 0.123, 5.301], [1.093, 2.518, 9.74], [5.297, 0.058, 7.784], [2.272, 2.344, 8.643], [1.971, 1.234, 7.514], [5.749, 4.013, 7.009], [7.004, 6.656, 6.214], [7.975, 7.979, 10.166], [9.89, 2.2, 25.264], [1.792, 0.468, 22.072], [4.458, 3.381, 20.118], [0.029, 5.794, 21.65], [8.676, 9.188, 20.412], [3.492, 3.949, 25.691], [2.049, 7.448, 24.169], [4.64, 5.697, 25.257], [2.52, 3.891, 19.98], [1.715, 7.3, 21.954], [1.035, 9.135, 20.109], [9.888, 5.699, 25.273], [5.89, 5.698, 23.672], [5.932, 0.447, 25.638], [0.36, 2.262, 21.604], [2.541, 5.515, 15.84], [8.74, 7.45, 25.699], [6.877, 4.788, 19.065], [8.743, 0.456, 25.699], [9.69, 0.635, 21.627], [8.741, 3.948, 25.694], [4.638, 9.195, 25.263], [10.301, 9.161, 21.718], [0.639, 9.193, 23.687], [9.216, 0.229, 18.235], [8.214, 4.062, 20.353], [1.724, 7.601, 18.082], [0.683, 3.951, 25.637], [1.969, 3.724, 18.034], [10.264, 5.816, 16.854], [9.455, 2.515, 19.826], [3.167, 9.196, 23.875], [9.526, 7.425, 22.214], [6.002, 10.351, 18.067], [1.575, 5.654, 17.498], [8.419, 2.2, 23.875], [0.683, 0.449, 25.637], [7.305, 7.45, 24.166], [7.024, 0.605, 21.98], [3.491, 7.447, 25.69], [9.89, 9.199, 25.274], [2.331, 7.421, 19.996], [8.418, 9.202, 23.888], [3.164, 5.698, 23.874], [8.418, 0.656, 19.951], [0.646, 2.198, 23.682], [5.576, 6.091, 16.907], [1.214, 5.571, 19.947], [0.638, 5.702, 23.686], [3.17, 2.196, 23.881], [5.932, 3.954, 25.638], [5.789, 2.104, 21.563], [3.492, 0.446, 25.694], [2.634, 0.096, 20.225], [1.643, 2.035, 20.039], [3.178, 0.612, 18.325], [1.881, 3.892, 21.961], [7.306, 0.45, 24.171], [3.708, 8.806, 20.015], [8.417, 5.701, 23.884], [5.931, 7.444, 25.633], [5.156, 4.772, 18.2], [7.303, 3.951, 24.166], [5.01, 1.389, 18.609], [4.638, 2.198, 25.27], [6.805, 2.016, 19.78], [5.892, 2.204, 23.687], [5.051, 2.958, 17.319], [0.682, 7.45, 25.647], [5.892, 9.194, 23.68], [2.054, 3.947, 24.165], [2.055, 0.446, 24.166], [9.705, 3.943, 21.945], [0.151, 1.998, 17.251], [9.102, 5.784, 20.181], [0.606, 5.793, 14.218], [9.499, 8.062, 18.252], [3.542, 5.783, 19.053], [4.025, 7.642, 13.714], [6.13, 8.854, 21.082], [3.215, 3.141, 15.556], [10.389, 3.412, 14.635], [6.912, 3.842, 21.935], [4.985, 5.758, 21.515], [10.22, 9.604, 12.895], [0.457, 2.025, 12.299], [4.163, 5.38, 11.973], [7.329, 0.125, 15.907], [6.221, 3.385, 13.849], [9.609, 0.939, 14.309], [7.817, 5.341, 16.114], [4.48, 0.83, 20.685], [4.306, 8.387, 17.191]]}, "structure_after_r2SCAN": {"cell_angstrom": [10.5, 10.5, 31.0], "elements": "Si O O O O O O Si O Si O O Si O Si Si O O O O O O O Si O Si Si Si O Si O O Si O Si O O O Si Si O O O O O O Si Si O O O O O O Si Si O O O O O Si Si O O O O Si O Si O Si Hf O O Hf O O Hf Hf Hf O O Hf O O Hf O O O O O O Hf Hf O O Hf O O O O O O O O Hf O O Hf O O Hf Hf O O Hf O O O O O O Hf O Hf O O O Hf O O O Hf Hf Hf Hf O O O O O Hf Hf O Ba O Ba Ba O O Tl Tl O O Tl Ba O Ba Tl Tl O Tl O Ba", "tags": "111010101010111010011001010101100011111010010110000111001101001101000001211112221112221121212212111211121112221221221211222121111212212121212222111111111111111111111", "positions_angstrom": [[8.609, 4.028, 11.605], [1.561, 8.423, 9.598], [3.339, 10.162, 13.889], [4.388, 4.452, 6.186], [2.475, 8.637, 11.965], [7.135, 4.186, 6.119], [9.086, 7.285, 14.117], [8.097, 5.47, 6.494], [8.411, 2.751, 12.582], [2.338, 1.19, 5.93], [6.133, 1.38, 9.906], [5.652, 2.505, 7.563], [5.181, 8.387, 9.552], [7.33, 6.499, 9.953], [8.07, 6.878, 12.997], [0.326, 8.301, 8.555], [6.471, 6.997, 13.259], [5.387, 7.601, 8.164], [7.51, 8.94, 7.097], [5.368, 1.323, 14.21], [1.508, 8.184, 14.308], [2.685, 3.723, 7.898], [7.8, 0.941, 7.688], [0.9, 3.09, 11.269], [9.202, 10.196, 5.542], [4.715, 0.302, 13.201], [0.176, 9.542, 5.873], [9.707, 2.106, 13.48], [9.549, 5.746, 5.793], [4.768, 1.983, 10.673], [8.416, 7.94, 11.747], [5.148, 8.707, 5.902], [6.307, 1.23, 8.335], [0.181, 9.492, 7.487], [2.95, 8.513, 10.444], [7.712, 3.944, 10.258], [9.388, 8.281, 9.396], [5.661, 9.485, 12.907], [7.36, 5.086, 9.197], [5.132, 10.328, 6.158], [5.15, 3.339, 11.395], [1.743, 5.409, 5.958], [5.978, 4.854, 8.4], [2.082, 3.912, 11.919], [0.517, 6.892, 7.765], [3.593, 1.996, 9.529], [2.834, 8.644, 13.621], [0.481, 6.482, 6.191], [0.49, 7.967, 5.405], [2.345, 2.781, 5.473], [3.814, 0.568, 5.613], [6.667, 8.892, 10.007], [3.99, 9.526, 9.696], [10.147, 4.163, 11.166], [2.765, 4.144, 6.328], [6.256, 7.944, 6.833], [8.253, 5.357, 12.458], [6.09, 8.653, 15.411], [8.501, 5.274, 8.07], [4.28, 0.878, 11.762], [6.557, 0.323, 5.495], [7.849, 10.387, 6.426], [5.658, 8.233, 13.962], [4.153, 7.326, 10.41], [1.267, 0.123, 5.301], [1.08, 2.511, 9.726], [5.297, 0.058, 7.784], [2.272, 2.344, 8.643], [1.971, 1.234, 7.514], [5.749, 4.013, 7.009], [7.004, 6.656, 6.214], [7.997, 7.944, 10.192], [9.706, 1.686, 25.198], [1.623, -0.047, 21.955], [4.393, 2.908, 19.838], [-0.02, 5.289, 21.515], [8.667, 8.692, 20.136], [3.308, 3.435, 25.625], [1.865, 6.934, 24.103], [4.456, 5.184, 25.191], [2.457, 3.374, 19.9], [1.606, 6.836, 21.87], [1.023, 8.654, 19.973], [9.704, 5.186, 25.206], [5.706, 5.184, 23.606], [5.748, -0.067, 25.572], [0.214, 1.716, 21.492], [2.678, 5.077, 15.622], [8.556, 6.937, 25.633], [6.725, 4.453, 19.185], [8.559, -0.058, 25.633], [9.524, 0.122, 21.454], [8.557, 3.434, 25.628], [4.454, 8.681, 25.196], [10.237, 8.688, 21.573], [0.455, 8.679, 23.621], [9.23, -0.184, 17.95], [8.127, 3.524, 20.339], [1.864, 7.209, 17.957], [0.499, 3.437, 25.571], [2.074, 3.322, 17.908], [10.457, 5.409, 16.729], [9.361, 2.019, 19.665], [2.983, 8.682, 23.809], [9.449, 6.928, 21.99], [6.374, 10.043, 18.574], [1.811, 5.272, 17.331], [8.235, 1.687, 23.809], [0.499, -0.064, 25.571], [7.121, 6.936, 24.099], [6.864, 0.026, 21.932], [3.307, 6.934, 25.624], [9.706, 8.685, 25.208], [2.329, 6.982, 19.938], [8.234, 8.688, 23.822], [2.98, 5.184, 23.808], [8.254, 0.11, 19.605], [0.462, 1.685, 23.616], [5.819, 5.634, 16.812], [1.312, 5.124, 19.853], [0.454, 5.189, 23.619], [2.986, 1.683, 23.814], [5.748, 3.441, 25.571], [5.768, 1.591, 21.578], [3.308, -0.068, 25.627], [2.613, -0.363, 20.154], [1.554, 1.546, 19.891], [3.367, 0.078, 18.27], [1.758, 3.366, 21.861], [7.122, -0.063, 24.105], [3.714, 8.367, 20.081], [8.233, 5.187, 23.818], [5.747, 6.93, 25.567], [5.159, 4.345, 18.083], [7.119, 3.437, 24.099], [5.045, 1.046, 18.676], [4.454, 1.684, 25.204], [6.804, 1.73, 19.831], [5.708, 1.69, 23.621], [5.164, 2.473, 17.227], [0.498, 6.936, 25.581], [5.708, 8.68, 23.614], [1.87, 3.434, 24.098], [1.871, -0.067, 24.1], [9.595, 3.422, 21.862], [0.061, 1.789, 17.252], [9.181, 5.149, 19.964], [0.577, 5.497, 14.18], [9.72, 7.722, 17.984], [3.621, 5.469, 18.808], [4.097, 7.639, 13.88], [6.301, 8.242, 21.042], [3.162, 2.464, 15.574], [10.197, 3.138, 14.577], [6.797, 3.381, 21.939], [4.756, 5.282, 21.505], [10.295, 9.412, 12.866], [0.32, 1.859, 12.224], [4.071, 5.304, 12.257], [7.266, 0.326, 15.915], [6.279, 3.421, 14.1], [9.292, 0.701, 14.091], [8.105, 4.457, 16.748], [4.337, 0.508, 20.699], [4.62, 7.948, 17.402]]}, "run_times": ["melt and quench of 2 cells with the learned potential PET-MAD, 64 runs (165 atoms): 3,746 to 5,618 s each on 4 vCPUs (AMD EPYC).", "r²SCAN relaxation, 124 runs (165 atoms): 135 to 843 s each on 16 vCPUs (AMD EPYC, Intel Xeon).", "HSE06 single point, 4 runs (165 atoms): 507 to 550 s each on 16 vCPUs (AMD EPYC)."]}